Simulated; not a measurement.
{"formula": "Ca2SnAs2", "space_group": "P4/mbm", "property": "Bader charges", "method": {"name": "r²SCAN+rVV10, with Bader's analysis of the density", "program": "our DFT code", "known_error": "In our tests on over 100 crystals, our DFT code's and VASP's mean charges of an element differed by 0.01 e in the median, and by about 0.3 e at most, in perchlorates, where our DFT code's match a calculation with all the electrons."}, "notes": ["A Bader charge is not an oxidation state: in a salt it's usually smaller, and in an alloy it also counts how the atoms share the space.", "Our own script averages the atoms' charges, and gives any maximum of the density on a bond between two like atoms of a non-metal or metalloid to those atoms.", "Electrons between the atoms, as in an electride, count as an atom's unless the density has a maximum there.", "The values leave out spin–orbit coupling."], "values": {"mean_charges_e": {"Ca": 1.4, "Sn": 0.06, "As": -1.43}, "mean_basin_volumes_Å3": {"Ca": 14.0, "Sn": 30.2, "As": 31.6}}, "structure": {"cell": {"a": 7.77, "c": 4.02}, "sites": [["Ca", "4g", 0.1488, 0.6488, 0], ["Sn", "2b", 0, 0, 0.5], ["As", "4h", 0.3403, 0.8403, 0.5]], "relaxed_in": "r²SCAN+rVV10", "starting_structure": "a calculated one from the Alexandria database"}, "ground_state": {"method": "r²SCAN+rVV10", "program": "our DFT code", "energy_above_hull_meV_per_atom": 131, "magnetic_order": "none"}, "run_times": {"this_property": ["Our DFT code, r²SCAN+rVV10 single point with Bader charges (10 atoms, 384 k-points): 47 s on 4 vCPUs (Intel Xeon)."]}}